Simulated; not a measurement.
{"formula": "MoTeS", "space_group": "R3m", "property": "lattice thermal conductivity", "of": {"temperature_K": 300}, "method": {"name": "the phonons' Boltzmann equation with three-phonon, four-phonon and isotope scattering, and wave-like tunnelling between branches, on forces from r²SCAN+rVV10", "program": "The DFT code, phono3py 4.13 and FourPhonon 1.3, with our own scripts for the force constants", "known_error": "In our test of r²SCAN+rVV10 near 300 K on 14 crystals of layers or chains, and none of molecules, it was typically a factor of 1.4 from the measured value, and mostly too high."}, "notes": ["Te and S are ordered here on sites with like surroundings, over which a real sample may mix them at random. The conductivity is the ordered model's. Scattering by disorder is left out, so the disordered alloy's may be several times lower, above all where it mixes unlike masses.", "The conductivity is a mean over directions, for the perfect lattice as it is at 0 K, whether or not that survives to this temperature.", "The force constants were fitted to the forces in 128 randomly displaced supercells, with Born charges found by perturbation theory with r²SCAN.", "Across weak bonds the value is the least sure: in three layered crystals, other random supercells moved it by 11 to 24%, and the ratio of the best direction to the worst by up to 37%.", "The strongest bonds set the cubic forces' share, which says little of a loosely held atom.", "The carriers' medians are weighted by the heat that each mode carries, and that of the free path needn't be the product of the other two. These medians follow whichever modes still carry the heat, so more scattering can raise them.", "The carriers' speed along a direction is only its part that way, and the figures that name no direction are of the mean.", "Branches are counted from the lowest at each wavevector.", "The phonons' mesh has 4,761 wavevectors, and a listed mode's share of the heat is that of all its equivalent wavevectors together. The modes nearest Γ also stand for the longer waves that the mesh misses, so their shares, and those of the lowest frequencies, depend on the mesh.", "The grains' walls are taken to scatter every phonon. The values by axis within one grain include tunnelling.", "Wavevectors q are in the reciprocal axes of the conventional cell.", "The values leave out spin–orbit coupling.", "The remaining notes are on the crystal's structure and ground state.", "Without spin–orbit coupling, a narrow gap in r²SCAN+rVV10 of a compound of Sb, Te, Hg or Tl can be too wide as well as too narrow."], "caution": "Some of these results are doubtful; see the notes after them.", "values": {"conductivity_W_per_m_K": 29, "conductivity_by_axis_W_per_m_K": {"a": 42, "b": 42, "c": 3.0}, "isotopically_pure_conductivity_W_per_m_K": 33, "conductivity_in_100_nm_grains_W_per_m_K": 13, "conductivity_by_axis_within_one_100_nm_grain_W_per_m_K": {"a": 20, "b": 20, "c": 1.1}, "frequency_below_which_heat_is_carried_in_100_nm_grains_cm-1": {"50%": 83, "90%": 142}, "percent_of_heat_by_the_lowest_three_branches_in_100_nm_grains": 90, "lattice_thermal_diffusivity_mm2_per_s": 17, "isochoric_heat_capacity_MJ_per_m3_K": 1.74, "heat_carriers": {"median_free_path_nm": 110, "median_speed_km_per_s": 2.6, "median_lifetime_ps": 35, "percent_of_heat_capacity_that_carries_half_the_heat": 3.7}, "heat_carriers_along_the_best_direction": {"median_speed_km_per_s": 2.3, "median_lifetime_ps": 34, "percent_of_heat_capacity_that_carries_half_the_heat": 2.4}, "heat_carriers_along_the_worst_direction": {"median_speed_km_per_s": 1.5, "median_lifetime_ps": 99, "percent_of_heat_capacity_that_carries_half_the_heat": 0.14}, "frequency_below_which_heat_is_carried_cm-1": {"50%": 69, "90%": 115}, "percent_of_heat_by_frequency_cm-1": {"0 to 20": 5, "20 to 40": 16, "40 to 60": 17, "60 to 80": 24, "80 to 100": 19, "100 to 120": 10, "120 to 140": 3, "140 to 160": 0, "160 to 180": 1, "over 180": 4}, "percent_of_heat_by_branch": {"1": 28, "2": 30, "3": 37, "4": 1, "5": 2, "6": 0, "7 to 9": 2}, "modes_that_carry_the_most_heat": [{"branch": 3, "at": "q = (1/23, 0, 0)", "equivalent_wavevectors": 6, "frequency_cm-1": 26, "speed_km_per_s": 5.1, "lifetime_ps": 180, "percent_of_heat": 2.6}, {"branch": 3, "at": "q = (0, 1/23, 1/3)", "equivalent_wavevectors": 6, "frequency_cm-1": 27, "speed_km_per_s": 4.6, "lifetime_ps": 170, "percent_of_heat": 2.0}, {"branch": 3, "at": "q = (1/23, 0, 1/3)", "equivalent_wavevectors": 6, "frequency_cm-1": 29, "speed_km_per_s": 4.7, "lifetime_ps": 100, "percent_of_heat": 1.3}, {"branch": 3, "at": "q = (1/23, 1/23, 1/3)", "equivalent_wavevectors": 12, "frequency_cm-1": 45, "speed_km_per_s": 4.7, "lifetime_ps": 58, "percent_of_heat": 1.1}, {"branch": 2, "at": "q = (1/23, 0, 0)", "equivalent_wavevectors": 6, "frequency_cm-1": 16, "speed_km_per_s": 3.1, "lifetime_ps": 180, "percent_of_heat": 1.0}, {"branch": 3, "at": "q = (1/23, 1/23, 2/3)", "equivalent_wavevectors": 12, "frequency_cm-1": 48, "speed_km_per_s": 4.3, "lifetime_ps": 56, "percent_of_heat": 0.8}, {"branch": 3, "at": "q = (2/23, 1/23, 0)", "equivalent_wavevectors": 12, "frequency_cm-1": 65, "speed_km_per_s": 4.5, "lifetime_ps": 52, "percent_of_heat": 0.8}, {"branch": 3, "at": "q = (1/23, 2/23, 1/3)", "equivalent_wavevectors": 12, "frequency_cm-1": 65, "speed_km_per_s": 4.4, "lifetime_ps": 50, "percent_of_heat": 0.7}], "heat_capacity_weighted_anharmonic_linewidth_percent_of_frequency": 0.3, "cubic_forces_at_classical_thermal_displacements_percent_of_harmonic": 13, "four_phonon_percent_of_heat_carrying_phonons_scattering": 3, "tunnelling_percent_of_conductivity": 0}, "structure": {"cell": {"a": 3.356, "c": 19.789}, "sites": [["Mo", "3a", 0, 0, 0], ["Te", "3a", 0, 0, 0.2377], ["S", "3a", 0, 0, 0.4073]], "relaxed_in": "r²SCAN+rVV10", "starting_structure": "a calculated one from the Open Quantum Materials Database"}, "ground_state": {"method": "r²SCAN+rVV10", "program": "dft", "energy_above_hull_meV_per_atom": 59, "magnetic_order": "none"}, "notes_on_the_results": {"notes": ["The conductivity would be 4% higher without four-phonon scattering, and 18% lower in the relaxation-time approximation.", "Our own correction for the longest sound waves, which phono3py's mesh samples poorly, gives 4% of the conductivity.", "By the fitted force constants, the lowest optical mode at Γ is 164 cm⁻¹, moving the atoms mostly perpendicular to c, with 49% of its kinetic energy on Te, 27% on Mo and 24% on S; and the lowest mode of the waves that double the cell, at q = (0, 0, 3/2), is 25 cm⁻¹, moving the atoms mostly perpendicular to c, with 51% of its kinetic energy on Te, 37% on Mo and 12% on S. Under 40 cm⁻¹ the fit can be off by tens of cm⁻¹, and can hide a weak instability. A mode can be low because its atoms are heavy, so these shares needn't show which atom is held most loosely.", "A separate calculation of its harmonic spectrum, by frozen waves, found no imaginary mode at its own wavevectors."]}, "run_times": {"this_property": ["Drawing of randomly displaced supercells: 1 s on 4 vCPUs (AMD EPYC).", "r²SCAN+rVV10 single point, 62 runs: from 6 s (27 atoms, 12 k-points) to 42 s (30 atoms, 3×3×3 k-mesh) on 16 vCPUs (Intel Xeon), summing to 16 min.", "r²SCAN+rVV10 single point, 70 runs: from 13 s (21 atoms, 12 k-points) to 47 s (27 atoms, 9 k-points) on 4 vCPUs (Intel Xeon), summing to 31 min.", "r²SCAN DFPT permittivity and Born charges with their ground state (3 atoms, 432 k-points, further k-points of its own for the field's response): 25 s on 4 vCPUs (Intel Xeon).", "phono3py and FourPhonon, phonon Boltzmann transport with three-phonon scattering and randomly sampled four-phonon processes, after a fit of force constants to given forces (3 atoms, 4,761 three-phonon q-points): 3.1 min on 16 vCPUs (AMD EPYC).", "Together these used 7.2 vCPU-hours."]}}